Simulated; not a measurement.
{"formula": "Ba3Bi2Te2S4", "space_group": "R-3m", "property": "Seebeck coefficient against doping and temperature", "of": {"carriers": "holes"}, "method": {"name": "Boltzmann equation at a constant relaxation time, on HSE06's bands with spin–orbit coupling, as our own script fitted them to its levels and r²SCAN's", "program": "The DFT code and BoltzTraP2 26.3.1", "known_error": "In our tests on 16 doped crystals with gaps under 1 eV in r²SCAN, it missed 66 measured coefficients by 20 μV/K in the median, and nine in ten by under 70. Our checks add no k-points between the lines that a note describes, so a value can occasionally be off by several times what they show, above all where many bands cross near an edge, as in a supercell."}, "notes": ["The undoped values hang on the gap, and the coefficient above all on the assumption that electrons and holes have the same relaxation time. At 300 K they hold only for a perfect crystal, since a real one's defects can outnumber so few carriers.", "Each mass is that of one parabolic band with as many holes and the same conductivity or Seebeck coefficient. Those are of the holes alone, and count the undoped crystal's own among them.", "While one sign of carrier conducts, the coefficient depends on how the relaxation time changes with energy, and not on its length. The second set of values has scattering in proportion to the density of states, which in doped crystals missed measurements by more, nearly always falling short, and sometimes had the wrong sign.", "The highest power factor is sought among the dopings of 10¹⁷ to 10²¹ per cm³ that give the coefficient the carriers' own sign, and leave the Fermi level within 0.5 eV of the gap.", "Doping only moves the Fermi level in the static crystal's bands, which is crude at 10²¹ per cm³. Phonon drag and polarons are left out, and whether the crystal can be so doped or so heated isn't calculated.", "The remaining notes are on the crystal's structure and ground state.", "The ground state's two gaps alone don't show whether spin–orbit coupling has inverted the bands.", "Without spin–orbit coupling, the gap in r²SCAN+rVV10 of a compound of Pb, Bi or Po can be far wider than the real one, as it is in PbTe and Bi₂Te₃.", "With spin–orbit coupling a gap in r²SCAN+rVV10 is usually too narrow, unless the bands are inverted, so it needn't be nearer the real one than the gap without."], "caution": "Some of these results are doubtful; see the notes after them.", "values": {"net_doping_per_cm3": [1e+18, 1e+19, 1e+20, 1e+21], "seebeck_coefficient_microvolt_per_K": {"300 K": [354, 162, 40, null], "600 K": [78, 232, 82, null], "900 K": [-119, 136, 117, null]}, "seebeck_coefficient_with_scattering_by_density_of_states_microvolt_per_K": {"300 K": [321, 129, 6, null], "600 K": [-129, 176, 31, null], "900 K": [-206, -32, 55, null]}, "seebeck_coefficient_by_axis_microvolt_per_K": {"a": {"300 K": [354, 163, 40, null], "600 K": [78, 232, 82, null], "900 K": [-119, 136, 117, null]}, "c": {"300 K": [null, null, null, null], "600 K": [null, null, null, null], "900 K": [null, null, null, null]}}, "conductivity_over_relaxation_time_1e18_per_ohm_m_s": {"300 K": [0.08, 0.71, 3.6, null], "600 K": [0.11, 0.52, 3.3, null], "900 K": [0.48, 0.53, 2.8, null]}, "conductivity_over_relaxation_time_by_axis_1e18_per_ohm_m_s": {"a": {"300 K": [0.12, 1.1, 5.4, null], "600 K": [0.16, 0.78, 4.9, null], "900 K": [0.72, 0.8, 4.2, null]}, "c": {"300 K": [null, null, null, null], "600 K": [null, null, null, null], "900 K": [null, null, null, null]}}, "undoped_seebeck_coefficient_microvolt_per_K": {"300 K": -266, "600 K": -183, "900 K": -150}, "undoped_seebeck_coefficient_with_scattering_by_density_of_states_microvolt_per_K": {"300 K": -459, "600 K": -287, "900 K": -213}, "undoped_seebeck_coefficient_by_axis_microvolt_per_K": {"a": {"300 K": -266, "600 K": -183, "900 K": -150}, "c": {"300 K": null, "600 K": null, "900 K": null}}, "undoped_conductivity_over_relaxation_time_1e18_per_ohm_m_s": {"300 K": 0.0024, "600 K": 0.12, "900 K": 0.51}, "undoped_conductivity_over_relaxation_time_by_axis_1e18_per_ohm_m_s": {"a": {"300 K": 0.0035, "600 K": 0.18, "900 K": 0.77}, "c": {"300 K": null, "600 K": null, "900 K": null}}, "undoped_carriers_of_each_sign_per_cm3": {"300 K": 8700000000000000.0, "600 K": 5.7e+17, "900 K": 3.1e+18}, "fermi_level_below_the_valence_band_top_eV": {"300 K": [-0.05, 0.02, 0.16, null], "600 K": [-0.15, -0.03, 0.14, null], "900 K": [-0.19, -0.1, 0.11, null]}, "conductivity_mass_in_electron_masses": {"300 K": [0.35, 0.39, 0.78, null], "600 K": [0.52, 0.55, 0.86, null], "900 K": [0.71, 0.73, 1.0, null]}, "seebeck_mass_in_electron_masses": {"300 K": [0.34, 0.32, 0.29, null], "600 K": [0.32, 0.31, 0.31, null], "900 K": [0.32, 0.32, 0.32, null]}, "highest_power_factor_over_relaxation_time_1e10_W_per_m_K2_s": {"300 K": 1.9, "600 K": 3.3, "900 K": 4.2}, "doping_at_that_power_factor_per_cm3": {"300 K": 8e+18, "600 K": 2e+19, "900 K": 6e+19}, "seebeck_coefficient_at_that_power_factor_microvolt_per_K": {"300 K": 178, "600 K": 170, "900 K": 149}, "gap_of_these_bands_eV": 0.33}, "structure": {"cell": {"a": 4.408, "c": 63.337}, "sites": [["Ba", "3a", 0, 0, 0], ["Ba", "6c", 0, 0, 0.2737], ["Bi", "6c", 0, 0, 0.4491], ["Te", "6c", 0, 0, 0.1907], ["S", "6c", 0, 0, 0.0885], ["S", "6c", 0, 0, 0.3631]], "relaxed_in": "r²SCAN+rVV10", "starting_structure": "a calculated one, made by putting other elements into a structure from the Materials Project or the Crystallography Open Database and relaxing it with the learned potential PET-OMat"}, "ground_state": {"method": "r²SCAN+rVV10", "program": "dft", "energy_above_hull_meV_per_atom": 29, "magnetic_order": "none"}, "notes_on_the_results": {"notes": ["The bands are r²SCAN's, corrected by a fit to HSE06's own levels at 34 k-points. Near the edges the fit misses a point that is left out of it by about 2 meV, on average.", "The bands have a gap of 0.33 eV, against a gap of 0.21 eV in r²SCAN with spin–orbit coupling. HSE06 was made self-consistent on a thin k-mesh, which can widen a narrow gap by about 0.05 eV.", "The sums count the calculated bands' states within 1.2 eV of the band edges, with BoltzTraP2's limit on the Fermi function's argument (fd._FD_XMAX) set to 60. For the second set, our script finds the mean squared velocity at each energy in bins of 0.005 meV, on up to eight randomly shifted k-meshes.", "BoltzTraP2 interpolated the bands from 384 k-points that symmetry leaves distinct, and misses further points near the edges by about 1 meV. The crystal's lattice planes lie up to 21.1 Å apart, so each k-point near a band edge was put on a line of 16 across the zone, at right angles to those planes. As a check, the sums were repeated with lines of half as many, and with a Fourier series that is smoother from one line to the next, each time with other random shifts. That changes the given tables of Seebeck coefficients and conductivities by 4% or less, with a coefficient's size taken as at least 86 μV/K and at most 500. Any that it changes by over 5%, or doesn't give, is null, as is an axis's coefficient wherever its conductivity is. So is any mass or power factor that rests on one, or itself changes by over 10%, or whose best doping isn't settled. The values along an axis are null wherever it conducts under 2% as well as the best, since the fit's errors of a few meV can exceed the bands' own dispersion along it.", "The undoped crystal's own electrons and holes change the coefficient by 10 μV/K or more up to 10¹⁸ per cm³ at 600 K and up to 10¹⁹ at 900 K, and the second set's often at heavier doping and lower temperature too. Those values, of which some even have their sign reversed, hang on the gap, and on giving electrons and holes the same relaxation time.", "A Seebeck coefficient is also null where the Fermi level would lie over 0.5 eV beyond the gap, which wasn't calculated.", "The values without an axis are for grains of all orientations side by side. It can conduct under 5% as well along c as it does at best, so the coefficient there is of little use, and a few carriers of the other sign can set it."]}, "run_times": {"this_property": ["r²SCAN single point, 2 runs (11 atoms): 9 s (25 k-points) and 14 s (169 k-points) on 4 vCPUs (AMD EPYC).", "r²SCAN single point with band energies (11 atoms, 100 k-points, bands at 58 k-points): 11 s on 16 vCPUs (AMD EPYC).", "r²SCAN single point with band energies (11 atoms, 100 k-points, bands at 7 k-points): 16 s on 4 vCPUs (AMD EPYC).", "r²SCAN+SOC single point with band energies, 6 runs (11 atoms, 64 k-points): from 6 s (bands at 9 k-points) to 23 s (bands at 21 k-points) on 16 vCPUs, summing to 95 s.", "Gaussian-process model of a hybrid's correction to the bands, 3 runs: 1 to 2 s each on 4 vCPUs (Intel Xeon), summing to 4 s.", "HSE06+SOC single point with band energies, 2 runs (11 atoms, 16 k-points, light settings): 3.4 min (bands at 12 k-points) and 3.4 min (bands at 18 k-points) on 16 vCPUs (Intel Xeon).", "r²SCAN+SOC single point with band energies, 3 runs (11 atoms, 64 k-points): from 46 s to 1.7 min (both of those: bands at 105 k-points) on 16 vCPUs (Intel Xeon), summing to 3.3 min.", "BoltzTraP2, band interpolation and Boltzmann transport, 3 runs (11 atoms, 5 bands): from 28 s to 45 s (both of those: 384 irreducible k-points) on 4 vCPUs (AMD EPYC), summing to 1.8 min.", "Together these used 3.3 vCPU-hours."]}}